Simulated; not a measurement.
{"formula": "NbNiRhCu", "space_group": "I-4m2", "property": "electric field gradients and quadrupole couplings", "method": {"name": "r²SCAN", "program": "our DFT code", "known_error": "In our tests on 74 crystals, 83 quadrupole couplings of various elements lay typically 10% from the measured ones, and within 25% four times in five, though small ones can be far off."}, "notes": ["The gradients are for atoms at rest. Vzz is the tensor's principal value of largest size. A coupling is the size of eQVzz/h, for the isotope's tabulated quadrupole moment Q (Stone, IAEA, INDC(NDS)-0833, 2021).", "The gradient at Ni is less sure than the known error says. In our repeats of gradients over 0.3 × 10²¹ V/m² that passed our other checks, our DFT code's and VASP's sizes differed by over a quarter at 17 of 48 sites of Ni and 12 of 44 of Ir, against 4% of all others."], "caution": "Some of these results are doubtful; see the notes after them.", "structure": {"cell": {"a": 3.812, "c": 7.322}, "sites": [["Nb", "2a", 0, 0, 0], ["Ni", "2c", 0, 0.5, 0.25], ["Rh", "2d", 0, 0.5, 0.75], ["Cu", "2b", 0, 0, 0.5]], "relaxed_in": "r²SCAN", "starting_structure": "a calculated one from the Alexandria database"}, "values": {"sites": {"Nb": {"Vzz_1e21_V_per_m2": -1.27, "asymmetry": 0.0, "isotope": "93Nb", "quadrupole_coupling_size_MHz": 9.84, "highest_NQR_line_MHz": 1.64}, "Ni": {"Vzz_1e21_V_per_m2": 0.6, "asymmetry": 0.0, "isotope": "61Ni", "quadrupole_coupling_size_MHz": 2.34, "highest_NQR_line_MHz": 1.17}, "Rh": {"Vzz_1e21_V_per_m2": 0.99, "asymmetry": 0.0}, "Cu": {"Vzz_1e21_V_per_m2": -3.26, "asymmetry": 0.0, "Vzz_axis": "along c", "isotope": "63Cu", "quadrupole_coupling_size_MHz": 17.3, "highest_NQR_line_MHz": 8.66}}}, "ground_state": {"method": "r²SCAN", "program": "our DFT code", "energy_above_hull_meV_per_atom": 0, "magnetic_order": "none"}, "notes_on_the_results": {"notes": ["By Löwdin's projections, Cu's d orbitals hold 9.67 electrons, and dxy + dx²−y² − (dxz + dyz)/2 − dz² is −0.05, with z along the axis of Vzz. These counts move charge from anions to cations, so they compare only between sites with like neighbours, and to about 0.03 electron. A positive imbalance makes Vzz more positive, but uneven p orbitals, which aren't counted, often outweigh it.", "At Nb, Ni and Rh, a coarser mesh of k-points may change the gradient by up to a quarter, or by 0.04 × 10²¹ V/m² where it is small."]}, "run_times": {"this_property": ["Our DFT code, r²SCAN single point with electric field gradients (4 atoms, 21,296 k-points): 37 s on 16 vCPUs (AMD EPYC).", "Our DFT code, r²SCAN single point with electric field gradients (4 atoms, 7,776 k-points): 43 s on 4 vCPUs (AMD EPYC).", "Our DFT code, r²SCAN single point (4 atoms, 3,888 k-points): 46 s on 4 vCPUs (AMD EPYC).", "Together these used 16 vCPU-minutes."]}}